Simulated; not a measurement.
{"formula": "SmPdP", "space_group": "P6_3/mmc", "property": "surface energy and work function", "of": {"face": "(1 0 -1 2)", "termination": "PdP, with 2 Sm at 0.44 Å beneath it as cut"}, "method": {"name": "r²SCAN on a slab", "program": "our DFT code", "known_error": "In our r²SCAN tests, work functions were 0.2 eV too low on average and up to 0.7 (37 faces of 16 crystals), and five elements' mean surface energies within 21% of measurement; compounds' are untested."}, "notes": ["The surface stress is rough: in our test on one face of a metal, it went from 0.8 to 1.9 N/m with the mesh and the thickness.", "The cut breaks 13.5 Sm–P (3.10 Å), 13.5 Sm–Pd (3.10 Å) and 4.5 Pd–P (2.42 Å) bonds per nm², for the two new faces together.", "The slab is bare and stoichiometric. A learned potential (PET-OMat) chose its cut and starting positions, from which r²SCAN relaxed it. A reconstruction may have been missed, and no other thickness was tried.", "The remaining notes are on the crystal's structure and ground state.", "Sm is calculated as trivalent, with its 4f electrons held in the core, so their moment and levels are left out. Its PAW file is pslibrary's, regenerated with an added f projector that was set by agreement with VASP."], "values": {"surface_energy_J_per_m2": 1.15, "work_function_eV": 3.31, "tensile_surface_stress_averaged_over_directions_N_per_m": 0.7, "outer_atoms_move_out_from_slab_middle_A": {"Pd": -0.06, "P": -0.23}}, "structure": {"cell": {"a": 4.184, "c": 7.748}, "sites": [["Sm", "2a", 0, 0, 0], ["Pd", "2c", "1/3", "2/3", 0.25], ["P", "2d", "1/3", "2/3", 0.75]], "relaxed_in": "r²SCAN", "starting_structure": "a calculated one from the Materials Project", "slab": {"atoms": 30, "thickness_A": 13.2, "surface_cell": {"a": 4.18, "b": 10.61, "gamma": 90.0}}}, "ground_state": {"method": "r²SCAN", "program": "our DFT code", "energy_above_hull_meV_per_atom": 0, "magnetic_order_without_4f_moments": "none"}, "run_times": {"this_property": ["The learned potential PET-OMat, first guess at the structure, which DFT may not use (6 atoms): 9 s on 4 vCPUs (Intel Xeon).", "The learned potential PET-OMat, screening and relaxations of candidate slabs, 3 runs (at most 112 atoms): from 25 s (1 face) to 2.4 min (13 faces) on 16 vCPUs (Intel Xeon), summing to 3.2 min.", "Our DFT code, r²SCAN relaxation in a fixed cell, 4 runs (cell with vacuum): from 23 s (24 atoms, 45 k-points, 5 steps) to 2.2 min (30 atoms, 36 k-points, 6 steps) on 16 vCPUs, summing to 3.6 min.", "Our DFT code, r²SCAN single point, 5 runs: from 18 s (12 atoms, 936 k-points) to 56 s (24 atoms, 104 k-points, cell with vacuum) on 16 vCPUs (AMD EPYC), summing to 2.9 min.", "Our DFT code, r²SCAN single point, 2 runs (6 atoms): 42 s (1,638 k-points) and 2.0 min (1,950 k-points) on 4 vCPUs (Intel Xeon).", "Together these used 2.8 vCPU-hours.", "These runs were for 4 cuts of its faces together."]}}